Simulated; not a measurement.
{"formula": "Rb2As3", "space_group": "Fmmm", "property": "electric field gradients and quadrupole couplings", "method": {"name": "r²SCAN+rVV10", "program": "dft", "known_error": "In our tests on 74 crystals, 83 quadrupole couplings of various elements lay typically 10% from the measured ones, and within 25% four times in five, though small ones can be far off."}, "notes": ["The gradients are for atoms at rest. Vzz is the tensor's principal value of largest size. A coupling is the size of eQVzz/h, for the isotope's tabulated quadrupole moment Q (Stone, IAEA, INDC(NDS)-0833, 2021). A site's number counts its element's sites in the structure's order."], "caution": "The crystal's structure or ground state is in some doubt; see the notes after the results.", "values": {"sites": {"Rb1": {"Vzz_1e21_V_per_m2": 2.58, "asymmetry": 0.16, "isotope": "87Rb", "quadrupole_coupling_size_MHz": 8.33, "highest_NQR_line_MHz": 4.18}, "Rb2": {"Vzz_1e21_V_per_m2": 3.27, "asymmetry": 0.23, "isotope": "87Rb", "quadrupole_coupling_size_MHz": 10.6, "highest_NQR_line_MHz": 5.32}, "As1": {"Vzz_1e21_V_per_m2": -19.6, "asymmetry": 0.56, "Vzz_axis": "along b", "isotope": "75As", "quadrupole_coupling_size_MHz": 147, "highest_NQR_line_MHz": 77.4}, "As2": {"Vzz_1e21_V_per_m2": -20.1, "asymmetry": 0.57, "Vzz_axis": "along b", "isotope": "75As", "quadrupole_coupling_size_MHz": 151, "highest_NQR_line_MHz": 79.5}}}, "structure": {"cell": {"a": 9.049, "b": 10.098, "c": 15.087}, "sites": [["Rb", "8f", 0.25, 0.25, 0.25], ["Rb", "8h", 0, 0.2364, 0], ["As", "8i", 0, 0, 0.341], ["As", "16n", 0.2282, 0, 0.4209]], "relaxed_in": "r²SCAN+rVV10", "starting_structure": "a calculated one from the Materials Project"}, "ground_state": {"method": "r²SCAN+rVV10", "program": "dft", "energy_above_hull_meV_per_atom": 0, "magnetic_order": "none"}, "notes_on_the_results": {"notes": ["By Löwdin's projections, As1's p orbital along the axis of Vzz holds 1.56 electrons, and the two across it 1.08 each on average; As2's p orbital along the axis of Vzz holds 1.56 electrons, and the two across it 1.09 each on average. These counts move charge from anions to cations, so they compare only between sites with like neighbours, and to about 0.03 electron. In our tests such counts followed large changes of a gradient, but not always those of about 10%.", "The remaining notes are on the crystal's structure and ground state.", "At its size, the gap in r²SCAN+rVV10 is typically 20 to 40% too narrow, by our tests, and can be under half the real one."]}, "run_times": {"this_property": ["r²SCAN+rVV10 single point with electric field gradients (10 atoms, 128 k-points): 21 s on 4 vCPUs (AMD EPYC).", "r²SCAN+rVV10 single point (10 atoms, 128 k-points): 22 s on 4 vCPUs (AMD EPYC).", "Together these used 2.9 vCPU-minutes."]}}